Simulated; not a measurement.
{"formula": "Bi5FeTi3O15", "space_group": "Cm", "property": "relaxed structure and formation energy", "method": {"name": "r²SCAN+U (U = 2.5 eV on Fe and 1.4 eV on Ti)", "program": "dft", "known_error": "On oxides and halides with a U in our tests, it missed measured formation enthalpies by 0.03 eV per atom and volumes by 1% on average. Its competing phases and elements may have used any of our builds. Put on one zero, their energies agreed within 0.13 meV per atom in nine of ten, but about one magnetic run in fifty ended in another state."}, "notes": ["A learned potential took the relaxation's first steps, and DFT finished it. No distortion of lower symmetry was looked for, except any that an order of spins or orbitals brings, so the crystal may be unstable against one.", "The values with spin–orbit coupling rest on a further run, with no atom moved and the spins started along c. All the others leave it out. In our tests on four compounds of Pb, formation energies lay 0.12 eV per atom below measured enthalpies on average without the coupling, and 0.03 below with it.", "The hull is built from a list of measured and predicted phases of these elements, in the same method. Most of those were relaxed by a learned potential and then loosely by DFT, which in a few left the potential's cell as it was.", "The energies of the metals with a U, and of O₂, F₂ and Cl₂, each have a shift that is fitted to measured formation enthalpies.", "A label such as Bi1 counts that element's sites, in the structure's order.", "The formation energy is relative to rhombohedral Bi, Fe's fitted energy, Ti's fitted energy and O₂'s fitted energy.", "Its gap is called direct or indirect in the zone of the magnetic cell, which is twice as large as the crystal's primitive cell and folds its bands.", "In our tests on oxides, the gap in r²SCAN with a U missed measured ones by 0.5 eV on average, and was about as often too wide as too narrow.", "With spin–orbit coupling a gap in r²SCAN+U is usually too narrow, so it needn't be nearer the real one than the gap without.", "r²SCAN+U can choose the wrong magnetic order, or give one to a crystal that really has none."], "caution": "Some of these results are doubtful; see the notes after them.", "structure": {"cell": {"a": 5.62, "b": 5.491, "c": 20.637, "beta": 97.26}, "sites": [["Bi", "2a", 0, 0, 0], ["Bi", "2a", 0.0663, 0, 0.2295], ["Bi", "2a", 0.1681, 0, 0.4421], ["Bi", "2a", 0.2819, 0, 0.6407], ["Bi", "2a", 0.4236, 0, 0.8773], ["Fe", "2a", 0.6451, 0, 0.5303], ["Ti", "2a", 0.4604, 0, 0.1323], ["Ti", "2a", 0.5546, 0, 0.3319], ["Ti", "2a", 0.7585, 0, 0.7373], ["O", "2a", 0.3906, 0, 0.0446], ["O", "2a", 0.4552, 0, 0.237], ["O", "2a", 0.5458, 0, 0.426], ["O", "2a", 0.6546, 0, 0.6253], ["O", "2a", 0.7815, 0, 0.8222], ["O", "4b", 0.1579, 0.2483, 0.9357], ["O", "4b", 0.1795, 0.2408, 0.1475], ["O", "4b", 0.2561, 0.2399, 0.3297], ["O", "4b", 0.359, 0.2357, 0.5198], ["O", "4b", 0.4683, 0.2401, 0.7181]], "relaxed_in": "r²SCAN+U (U = 2.5 eV on Fe and 1.4 eV on Ti)", "before_relaxation": {"source": "a calculated one from the Alexandria database", "space_group": "Cm", "cell": {"a": 5.703, "b": 5.543, "c": 20.841, "beta": 97.21}, "sites": [["Bi", "2a", 0, 0, 0], ["Bi", "2a", 0.0568, 0, 0.2317], ["Bi", "2a", 0.1549, 0, 0.4426], ["Bi", "2a", 0.2716, 0, 0.6399], ["Bi", "2a", 0.4307, 0, 0.8775], ["Fe", "2a", 0.6316, 0, 0.5302], ["Ti", "2a", 0.4549, 0, 0.1353], ["Ti", "2a", 0.5459, 0, 0.3337], ["Ti", "2a", 0.7521, 0, 0.7354], ["O", "2a", 0.3863, 0, 0.048], ["O", "2a", 0.4456, 0, 0.2398], ["O", "2a", 0.534, 0, 0.4275], ["O", "2a", 0.6456, 0, 0.6253], ["O", "2a", 0.7722, 0, 0.8207], ["O", "4b", 0.1661, 0.2491, 0.9365], ["O", "4b", 0.1708, 0.2418, 0.1505], ["O", "4b", 0.2439, 0.24, 0.3322], ["O", "4b", 0.3459, 0.2354, 0.5209], ["O", "4b", 0.4587, 0.2413, 0.7176]]}}, "values": {"formation_energy_eV_per_atom": -2.135, "energy_above_hull_meV_per_atom": 24, "band_gap_eV": 2.63, "gap_is_direct": false, "least_direct_gap_eV": 2.72, "density_g_per_cm3": 7.8, "volume_Å3_per_atom": 13.16, "magnetic_order": "antiferromagnetic", "kind_of_order_is_decided_in_this_method": true, "net_moment_μB_per_formula_unit": 0.0, "formation_energy_with_spin_orbit_eV_per_atom": -2.039, "band_gap_with_spin_orbit_eV": 2.33, "dimensions_of_bonding": 3, "is_polar": true, "nearest_neighbours_Å": {"Ti–O": 1.74, "Fe–O": 1.91, "Bi–O": 2.16}, "neighbours": {"Bi1": "7 O (3 at 2.17 to 2.27, 2 at 2.59 and 2 at 2.98 Å) [2 more O at 3.35 Å]", "Bi2": "9 O at 2.17 to 2.95 Å [2 more O at 3.20 Å]", "Bi3": "9 O (3 at 2.19 to 2.23 and 6 at 2.77 to 2.90 Å) [distorted BiO₃ trigonal pyramid; 3 more O at 3.38 to 3.47 Å]", "Bi4": "9 O (3 at 2.16 to 2.23 and 6 at 2.84 to 2.90 Å) [distorted BiO₃ trigonal pyramid]", "Bi5": "7 O (2 at 2.17, 3 at 2.43 to 2.45 and 2 at 3.04 Å, the nearest two 79° apart) [3 more O at 3.48 to 3.58 Å]", "Fe": "6 O at 1.91 to 2.15 Å [FeO₆ octahedron, uneven bonds, angles 78 to 100°]", "Ti1": "6 O (3 at 1.80 to 1.88 and 3 at 2.11 to 2.16 Å) [TiO₆ octahedron, uneven bonds, angles 75 to 103°]", "Ti2": "6 O at 1.83 to 2.13 Å [TiO₆ octahedron, uneven bonds, angles 76 to 103°]", "Ti3": "6 O at 1.74 to 2.31 Å [TiO₆ octahedron, uneven bonds, angles 74 to 104°]", "O1 and O5": "1 Ti at 1.74 to 1.80 Å and 3 Bi (1 at 2.27 to 2.43 and 2 at 2.98 to 3.04 Å)", "O2": "2 Ti at 1.97 and 2.16 Å and 3 Bi (1 at 2.17 and 2 at 2.82 Å)", "O3": "1 Ti at 1.95 Å, 1 Fe at 2.15 Å and 3 Bi (1 at 2.19 and 2 at 2.84 Å)", "O4": "1 Fe at 1.96 Å, 3 Bi (1 at 2.16 and 2 at 2.84 Å) and 1 Ti at 2.31 Å", "O6": "4 Bi (2 at 2.17, 1 at 2.45 and 1 at 2.59 Å, the nearest two 118° apart)", "O7": "2 Ti at 1.88 and 2.11 Å and 2 Bi at 2.30 and 2.95 Å", "O8": "2 Ti at 1.83 and 2.13 Å (167° apart) and 2 Bi at 2.57 and 2.77 Å", "O9": "2 Fe at 1.91 and 2.05 Å and 3 Bi (1 at 2.23, 1 at 2.89 and 1 at 2.90 Å)", "O10": "2 Ti at 1.92 and 2.10 Å and 2 Bi at 2.23 and 2.90 Å"}, "shortest_distances_of_other_pairs_Å": {"Bi–Fe": 3.04, "Bi–Ti": 3.13, "Bi–Bi": 3.69, "Fe–Fe": 3.93, "Ti–Ti": 3.93}, "lowest_mixture_of_other_formulas": [{"formula": "Bi4Ti3O12", "space_group": "Aea2", "share_of_atoms": 0.767, "formation_energy_eV_per_atom": -2.321, "structure_is_from": "the Materials Project"}, {"formula": "Bi12TiO20", "space_group": "I23", "share_of_atoms": 0.129, "formation_energy_eV_per_atom": -1.561, "structure_is_from": "the Materials Project"}, {"formula": "Fe2O3", "space_group": "R-3c", "share_of_atoms": 0.104, "formation_energy_eV_per_atom": -1.703, "structure_is_from": "the Materials Project"}], "energy_above_that_mixture_meV_per_atom": 24}, "measured": ["Measured on Bi5FeTi3O15 (Aurivillius, Cmc21): band gap 2.1 eV (nanostructured, hydrothermal).", "Measured on Bi5Ti3FeO15 (Aurivillius, Cmc21): optical gap 3.3 eV (298 K, direct allowed transition, approximate, polycrystalline film, optical)."], "notes_on_the_results": {"notes": ["Through its 7 to 9 O, each Bi shares faces with 0 to 3 Fe and 0 to 4 Ti, edges with 5 to 8 Bi, 0 to 2 Fe and 0 to 3 Ti, and corners with 2 to 4 Bi and 0 to 3 Ti. Through its 6 O, Fe shares faces with 4 Bi, edges with 3 Bi, and corners with 4 Fe (Fe–O–Fe 164°) and 2 Ti. Through its 6 O, Ti1 shares faces with 3 Bi, an edge with 1 Bi, and corners with 3 Bi and 5 Ti (Ti–O–Ti 159 to 163°). Through its 6 O, Ti2 shares faces with 2 Bi, edges with 4 Bi, and corners with 1 Fe and 5 Ti (Ti–O–Ti 163 to 167°). Through its 6 O, Ti3 shares faces with 3 Bi, an edge with 1 Bi, and corners with 3 Bi, 1 Fe and 4 Ti (Ti–O–Ti 156°).", "Another structure of this formula, one from the Materials Project in space group P2_1, lies 14 meV per atom below the crystal. That structure has a formation energy of −2.148 eV per atom and 12.8 Å³ per atom, and is listed with 48 atoms in its primitive cell. On its own mesh of k-points, that structure's gap is 2.5 eV in r²SCAN+U (a full calculation may find another magnetic order, and a gap that differs by about 1 eV).", "Occupations of the d shells' natural orbitals, out of 1 for each spin, with U = 2.5 eV on Fe and 1.4 eV on Ti: Fe, majority 1.00 × 3, 0.99, 0.98 and minority 0.28, 0.24, 0.11, 0.10 × 2; Ti1, 0.29, 0.27, 0.18 × 2, 0.16 in both spins; Ti2, 0.29, 0.28, 0.19, 0.17, 0.16 in both spins; Ti3, 0.30, 0.26, 0.20 × 2, 0.14 in both spins.", "Its band edges weren't searched for again with spin–orbit coupling, so its gap with that may be too wide."]}, "run_times": {"relaxation_and_ground_state": ["The learned potential PET-OMat, first guess at the structure, which DFT may not use (24 atoms): 14 s on 4 vCPUs (AMD EPYC).", "r²SCAN+U single point, 6 runs (24 atoms): from 15 s (25 k-points, light settings) to 45 s (32 k-points, spin-polarised) on 4 vCPUs (AMD EPYC), summing to 2.6 min.", "r²SCAN+U single point, 12 runs (spin-polarised): from 12 s (24 atoms, 50 k-points, light settings) to 72 s (48 atoms, 64 k-points) on 16 vCPUs (AMD EPYC), summing to 5.7 min.", "r²SCAN+U relaxation, 2 runs (spin-polarised): 35 s (24 atoms, 32 k-points, 11 steps) and 68 s (48 atoms, 18 k-points, 9 steps) on 16 vCPUs (AMD EPYC).", "r²SCAN+U single point with band energies, 4 runs (48 atoms, spin-polarised): from 50 s (12 k-points, bands at 12 k-points) to 2.2 min (64 k-points, bands at 31 k-points) on 16 vCPUs (AMD EPYC), summing to 6.7 min.", "r²SCAN+U+SOC single point with band energies (48 atoms, 12 k-points, bands at 12 k-points): 2.3 min on 16 vCPUs (Intel Xeon).", "Together these used 4.6 vCPU-hours."]}}